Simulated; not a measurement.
{"formula": "LaPt2B2C", "space_group": "I4/mmm", "property": "electric field gradients and quadrupole couplings", "method": {"name": "r²SCAN", "program": "dft", "known_error": "These runs use's own PAW data, which differ from the ground state's."}, "notes": ["The gradients are for atoms at rest. Vzz is the tensor's principal value of largest size. A coupling is the size of eQVzz/h, for the isotope's tabulated quadrupole moment Q (Stone, IAEA, INDC(NDS)-0833, 2021).", "Spin–orbit coupling is left out, which can move the gradients at and beside Pt. In our tests it moved some heavy elements' by next to nothing, and Bi's in Bi₂Se₃ by over half.", "We haven't compared a gradient at Pt with measurement, so the known error doesn't cover it."], "caution": "Some of these results are doubtful; see the notes after them.", "structure": {"cell": {"a": 3.883, "c": 10.75}, "sites": [["La", "2a", 0, 0, 0], ["Pt", "4d", 0, 0.5, 0.25], ["B", "4e", 0, 0, 0.362], ["C", "2b", 0, 0, 0.5]], "relaxed_in": "r²SCAN", "starting_structure": "a calculated one from the Materials Project"}, "values": {"sites": {"La": {"Vzz_1e21_V_per_m2": 4.63, "asymmetry": 0.0, "isotope": "139La", "quadrupole_coupling_size_MHz": 23.1, "highest_NQR_line_MHz": 4.94}, "Pt": {"Vzz_1e21_V_per_m2": 21.7, "asymmetry": 0.0, "Vzz_axis": "along c"}, "B": {"Vzz_1e21_V_per_m2": -1.61, "asymmetry": 0.0, "isotope": "11B", "quadrupole_coupling_size_MHz": 1.58, "highest_NQR_line_MHz": 0.792}, "C": {"Vzz_1e21_V_per_m2": -2.32, "asymmetry": 0.0}}}, "ground_state": {"method": "r²SCAN", "program": "dft", "energy_above_hull_meV_per_atom": 20, "magnetic_order": "none"}, "notes_on_the_results": {"notes": ["By Löwdin's projections in the DFT code, Pt's d orbitals hold 8.80 electrons, and dxy + dx²−y² − (dxz + dyz)/2 − dz² is −0.13, with z along the axis of Vzz. These counts move charge from anions to cations, so they compare only between sites with like neighbours, and to about 0.03 electron. A positive imbalance makes Vzz more positive, but uneven p orbitals, which aren't counted, often outweigh it.", "The gradient at Pt is what is left of large parts that cancel.", "At La, B and C, a coarser mesh of k-points may change the gradient by up to a quarter, or by 0.04 × 10²¹ V/m² where it is small."]}, "run_times": {"this_property": ["r²SCAN single point with electric field gradients (6 atoms, 5,400 k-points): 57 s on 4 vCPUs (Intel Xeon).", "r²SCAN single point with electric field gradients on a coarser k-mesh as a check (6 atoms, 2,304 k-points): 28 s on 4 vCPUs (Intel Xeon).", "r²SCAN single point (6 atoms, 1,125 k-points): 9 s on 4 vCPUs (AMD EPYC).", "Together these used 6.3 vCPU-minutes."]}}